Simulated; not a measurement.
{"formula": "LiBaZr2F11", "space_group": "I4/m", "property": "effective masses", "method": {"name": "r²SCAN without spin–orbit coupling or phonons, as the bare bands' conductivity masses, averaged over each edge's carriers at 300 K", "program": "The DFT code and BoltzTraP2 26.3.1"}, "notes": ["A carrier's mass is the harmonic mean over directions.", "The distance to the next band is the least at one k-point, among the states within 0.1 eV of the edge.", "A density-of-states mass gives the effective density of states at 300 K, and can lie under the conductivity mass where a band isn't parabolic.", "Values are capped at 50 mₑ. A heavier mass is only rough, and the interpolation's noise can make it far too light.", "The remaining notes are on the crystal's structure and ground state.", "The gap of a halide in r²SCAN is typically 25 to 35% too narrow, by our tests."], "caution": "Some of these results are doubtful; see the notes after them.", "structure": {"cell": {"a": 8.182, "c": 11.259}, "sites": [["Li", "4d", 0, 0.5, 0.25], ["Ba", "4e", 0, 0, 0.1943], ["Zr", "8h", 0.2145, 0.3618, 0], ["F", "4c", 0, 0.5, 0], ["F", "8h", 0.118, 0.8116, 0], ["F", "16i", 0.0726, 0.2062, 0.3951], ["F", "16i", 0.1104, 0.3246, 0.1642]], "relaxed_in": "r²SCAN", "starting_structure": "a measured one from the Crystallography Open Database"}, "values": {"electron_mass_mₑ": 47, "electron_masses_by_direction_mₑ": {"in the ab plane": 33, "along c": "over 50"}, "electron_density_of_states_mass_mₑ": 27, "effective_density_of_conduction_states_at_300_K_per_cm3": 3.6e+21, "conduction_bottom_at": "Γ", "distance_to_the_next_conduction_band_eV": 0.0, "hole_mass_mₑ": 9.1, "hole_masses_by_direction_mₑ": {"in the ab plane": 15, "along c": 5.2}, "hole_density_of_states_mass_mₑ": 11, "effective_density_of_valence_states_at_300_K_per_cm3": 9.4e+20, "valence_top_at": "Γ", "distance_to_the_next_valence_band_eV": 0.0}, "ground_state": {"method": "r²SCAN", "program": "dft", "energy_above_hull_meV_per_atom": 0, "magnetic_order": "none"}, "notes_on_the_results": {"notes": ["Electrons, whose edge lies at Γ: 32.8 mₑ in the ab plane and 430 along c, with a harmonic mean of 47.4. Their density-of-states mass, with all bands and valleys, is 27.2 mₑ. At the edge's own wavevector, the next band lies 0.02 eV higher. Among the states within 0.1 eV of the edge, that vertical distance falls to zero."], "on_the_method": {"known_error": "We have no test on bands as narrow as its electrons' and holes', whose masses depend strongly on the functional, and whose real carriers often hop as small polarons."}}, "run_times": {"this_property": ["r²SCAN single point with band energies, 5 runs (30 atoms, 3×3×3 k-mesh): from 9 s (bands at 21 k-points) to 33 s (bands at 320 k-points) on 16 vCPUs (AMD EPYC), summing to 1.8 min.", "BoltzTraP2, band interpolation and Boltzmann transport (30 atoms, 17 bands, 159 irreducible k-points): 6 s on 4 vCPUs (AMD EPYC).", "Together these used 29 vCPU-minutes."]}}